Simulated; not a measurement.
{"material": "amorphous TiO₂ on Ge₇Sn", "family": "amorphous insulators on silicon, germanium and other cubic channels", "design": {"channel": "Ge7Sn", "host": "Ti", "guest": null, "share": 0.3, "nitrogen": 0}, "what": "one periodic stack of amorphous TiO₂ and Ge₇Sn(001), with two interfaces", "formula": "Sn12Ti44Ge76O104", "method": "A stack is periodic, with two abrupt interfaces on Ge₇Sn(001), and has no native oxide, interlayer, hydrogen or fixed charge. The insulator has just enough extra anions to take the electrons of the faces' cut bonds. The channel is an unstrained, ordered cell of eight atoms, and not a random alloy. The insulator was melted and quenched between the faces by the learned potential PET-MAD, with every mass set to 25 u, under restraints that keep the channel whole, its back bonds free of anions, the anions apart and the film unpolarised. Then r²SCAN relaxed it for up to about eight steps at one k-point, with the channel's inner planes held, and lined up the two sides by the potentials at their atoms. The insulator's edges are medians over 6 cells of the glass alone, which PET-MAD quenched and r²SCAN relaxed. They are from PBE0 with 1/ε∞ of exact exchange, in one snapshot of PET-MAD's zero-point and 300 K vibrations. The channel's edges are HSE06's at r²SCAN's lattice, with the valence edge raised as spin–orbit coupling raises r²SCAN's. The code is our DFT code, but for the channel's lattice and spin–orbit shift and the glass's ε∞, which are VASP's.", "check_against_measurements": {"summary": "This method failed its check, against internal photoemission from one group on 12 channels and photoemission from seven groups on silicon. Between channels, a change in the insulator's conduction edge over the channel's valence edge was 0.68 eV off (root mean square), where 0.5 was allowed and predicting no change gives 0.70. A change of insulator was 0.69 eV off for electrons, against 0.64, and 0.87 for holes, against 0.92. Without silica, both were about twice as far off as predicting no change. Against internal photoemission, the conduction edges of insulators other than silica lay 0.5 eV too low on silicon, on average, and 0.5 eV too high on germanium. Barriers for holes were 0.7 eV too high on average, and Al₂O₃'s and HfO₂'s on silicon 0.9 to 2.3 eV too high. Nine of the alloy channels weren't compared, SiGe among them. The channel's gap, which the barrier for electrons subtracts, is unchecked, as are the density, the permittivity and the bonds.", "properties": {}}, "caveats": ["The potential feels no long-range field, and it sets where the ions near the interface end up, and so the interface's dipole. Melting eight pairs again in r²SCAN moved their mean barriers by up to 0.7 eV, and the standard errors leave that out.", "A stack has a gap if r²SCAN gives it over 0.3 eV at its one k-point. The others are averaged in, and the mean is unsound if they are the majority.", "By our own rule, a cell is partly crystallised if its cations' strongest Bragg peak is over half a perfect crystal's. Glassy ones have 0.15 to 0.4 of it, and some lie between.", "The hybrid's gaps of these glasses can miss those of real films by about 2 eV either way. Silica's is 9.9 eV against a measured 8.9 (Afanas'ev and Stesmans, 2000)."], "caution": "Some of these results are doubtful; see the notes after them.", "this_stack": {"electron_barrier_ev": 1.569, "hole_barrier_ev": 3.072, "r2scan_gap_at_one_k_point_ev": 0.355}, "mean_of_all_stacks": {"electron_barrier_ev": 1.301, "hole_barrier_ev": 3.34, "percent_with_a_gap": 90.0}, "partly_crystallised": false, "strongest_bragg_peak_of_the_cations": 0.232, "mean_atom_of_the_channel_faces": {"bonds_to_insulator_anions": 2.062, "bonds_to_insulator_cations": 0.0, "bonds_along_the_face": 0.0, "share_with_under_four_bonds": 0.062}, "largest_force_left_ev_angstrom": 0.224, "quench_ps": 14.4, "structure_from_learned_potential": {"lattice_angstrom": [[11.592, 0.0, 0.0], [0.0, 11.592, 0.0], [0.0, 0.0, 32.697]], "sites_fractional": [["Ge", 0.0239, 0.0163, 0.4437], ["Ge", 0.2173, 0.2319, 0.4486], ["Ge", 0.0056, 0.5044, 0.4491], ["Ge", 0.1996, 0.7238, 0.4392], ["Ge", 0.5315, 0.0185, 0.4392], ["Ge", 0.7163, 0.2459, 0.4575], ["Ge", 0.536, 0.5238, 0.4389], ["Ge", 0.7225, 0.7421, 0.4487], ["Ge", 0.1174, 0.3726, 0.402], ["Sn", 0.369, 0.1307, 0.4012], ["Ge", 0.1178, 0.879, 0.3963], ["Sn", 0.37, 0.6256, 0.3994], ["Ge", 0.6394, 0.3742, 0.3991], ["Sn", 0.8648, 0.1403, 0.4064], ["Ge", 0.6267, 0.8701, 0.3976], ["Sn", 0.8706, 0.6291, 0.4026], ["Ge", 0.0002, 0.2519, 0.3556], ["Ge", 0.2485, 0.9959, 0.3543], ["Ge", 0.9993, 0.7532, 0.354], ["Ge", 0.2434, 0.4909, 0.3554], ["Ge", 0.5046, 0.2578, 0.3557], ["Ge", 0.7519, 0.999, 0.3562], ["Ge", 0.5005, 0.7536, 0.3539], ["Ge", 0.7501, 0.499, 0.354], ["Ge", 0.125, 0.125, 0.3117], ["Ge", 0.375, 0.375, 0.3117], ["Ge", 0.125, 0.625, 0.3117], ["Ge", 0.375, 0.875, 0.3117], ["Ge", 0.625, 0.125, 0.3117], ["Ge", 0.875, 0.375, 0.3117], ["Ge", 0.625, 0.625, 0.3117], ["Ge", 0.875, 0.875, 0.3117], ["Ge", 0.0041, 0.9959, 0.2688], ["Ge", 0.2459, 0.2541, 0.2688], ["Ge", 0.0041, 0.4959, 0.2688], ["Ge", 0.2459, 0.7541, 0.2688], ["Ge", 0.5041, 0.9959, 0.2688], ["Ge", 0.7459, 0.2541, 0.2688], ["Ge", 0.5041, 0.4959, 0.2688], ["Ge", 0.7459, 0.7541, 0.2688], ["Ge", 0.125, 0.375, 0.223], ["Sn", 0.375, 0.125, 0.223], ["Ge", 0.125, 0.875, 0.223], ["Sn", 0.375, 0.625, 0.223], ["Ge", 0.625, 0.375, 0.223], ["Sn", 0.875, 0.125, 0.223], ["Ge", 0.625, 0.875, 0.223], ["Sn", 0.875, 0.625, 0.223], ["Ge", 0.0041, 0.2541, 0.1773], ["Ge", 0.2459, 0.9959, 0.1773], ["Ge", 0.0041, 0.7541, 0.1773], ["Ge", 0.2459, 0.4959, 0.1773], ["Ge", 0.5041, 0.2541, 0.1773], ["Ge", 0.7459, 0.9959, 0.1773], ["Ge", 0.5041, 0.7541, 0.1773], ["Ge", 0.7459, 0.4959, 0.1773], ["Ge", 0.125, 0.125, 0.1344], ["Ge", 0.375, 0.375, 0.1344], ["Ge", 0.125, 0.625, 0.1344], ["Ge", 0.375, 0.875, 0.1344], ["Ge", 0.625, 0.125, 0.1344], ["Ge", 0.875, 0.375, 0.1344], ["Ge", 0.625, 0.625, 0.1344], ["Ge", 0.875, 0.875, 0.1344], ["Ge", 0.0025, 0.0013, 0.0905], ["Ge", 0.2484, 0.2518, 0.091], ["Ge", 0.0056, 0.497, 0.0884], ["Ge", 0.2438, 0.7584, 0.0898], ["Ge", 0.5064, 0.9948, 0.089], ["Ge", 0.7458, 0.2575, 0.0877], ["Ge", 0.4981, 0.503, 0.0895], ["Ge", 0.7565, 0.7444, 0.0915], ["Ge", 0.1379, 0.3774, 0.0432], ["Sn", 0.3675, 0.1191, 0.0425], ["Ge", 0.1279, 0.8858, 0.0445], ["Sn", 0.3719, 0.634, 0.0408], ["Ge", 0.6181, 0.3837, 0.0425], ["Sn", 0.8808, 0.1318, 0.0409], ["Ge", 0.6401, 0.8717, 0.0477], ["Sn", 0.8601, 0.6033, 0.0388], ["Ge", 0.0395, 0.2403, 0.9958], ["Ge", 0.2412, 0.0129, 0.9823], ["Ge", 0.9837, 0.7708, 0.0037], ["Ge", 0.2591, 0.4909, 0.9909], ["Ge", 0.4656, 0.2874, 0.9988], ["Ge", 0.7774, 0.9675, 0.9996], ["Ge", 0.5401, 0.7399, 0.0006], ["Ge", 0.6827, 0.4996, 0.9799], ["O", 0.3609, 0.0236, 0.9467], ["O", 0.6005, 0.3226, 0.6319], ["Ti", 0.8534, 0.3056, 0.8241], ["O", 0.1314, 0.1537, 0.8825], ["Ti", 0.1232, 0.7867, 0.9149], ["O", 0.7975, 0.1777, 0.8509], ["O", 0.6292, 0.0247, 0.7912], ["O", 0.8852, 0.8713, 0.9805], ["O", 0.4572, 0.3747, 0.5585], ["O", 0.0119, 0.1178, 0.6263], ["O", 0.5921, 0.0766, 0.8898], ["O", 0.5354, 0.4421, 0.856], ["Ti", 0.3881, 0.309, 0.739], ["O", 0.3217, 0.6488, 0.7542], ["O", 0.9802, 0.9176, 0.4806], ["O", 0.1542, 0.4253, 0.7567], ["O", 0.7786, 0.9666, 0.8617], ["O", 0.0438, 0.6922, 0.6313], ["Ti", 0.2188, 0.6833, 0.5296], ["O", 0.8744, 0.7368, 0.8552], ["Ti", 0.0004, 0.6663, 0.8298], ["O", 0.4244, 0.1483, 0.7557], ["O", 0.6271, 0.9086, 0.5677], ["O", 0.2459, 0.2313, 0.7285], ["O", 0.3237, 0.3877, 0.8933], ["O", 0.5446, 0.2429, 0.8139], ["Ti", 0.5821, 0.3843, 0.6829], ["Ti", 0.2659, 0.0658, 0.7333], ["O", 0.3956, 0.4245, 0.7799], ["O", 0.5653, 0.7557, 0.7082], ["Ti", 0.0611, 0.9369, 0.7739], ["Ti", 0.0428, 0.8364, 0.5929], ["O", 0.6628, 0.7693, 0.6382], ["O", 0.5102, 0.8221, 0.8656], ["O", 0.81, 0.5996, 0.6466], ["O", 0.1322, 0.4016, 0.8623], ["O", 0.9178, 0.4278, 0.7417], ["Ti", 0.9485, 0.5605, 0.6284], ["O", 0.77, 0.8124, 0.4923], ["Ti", 0.5237, 0.8812, 0.6758], ["O", 0.0332, 0.9055, 0.8863], ["O", 0.4603, 0.4521, 0.4778], ["O", 0.3971, 0.9927, 0.565], ["Ti", 0.5594, 0.4091, 0.8039], ["Ti", 0.4715, 0.4509, 0.908], ["O", 0.3742, 0.1767, 0.877], ["O", 0.5962, 0.4424, 0.9401], ["Ti", 0.5388, 0.0233, 0.5458], ["O", 0.2256, 0.7769, 0.695], ["O", 0.1197, 0.6128, 0.7931], ["Ti", 0.0947, 0.2587, 0.7567], ["Ti", 0.5943, 0.3169, 0.5761], ["O", 0.1881, 0.8885, 0.6032], ["Ti", 0.6125, 0.1714, 0.7576], ["O", 0.2619, 0.5297, 0.5264], ["O", 0.4036, 0.9329, 0.7122], ["Ti", 0.7529, 0.1009, 0.6679], ["Ti", 0.8631, 0.3558, 0.9251], ["O", 0.4173, 0.0018, 0.8202], ["O", 0.1258, 0.1171, 0.4647], ["O", 0.586, 0.1692, 0.558], ["Ti", 0.2715, 0.539, 0.7876], ["O", 0.5765, 0.5358, 0.6693], ["O", 0.8172, 0.4797, 0.9556], ["O", 0.0612, 0.7242, 0.9593], ["O", 0.1076, 0.6163, 0.4641], ["O", 0.6242, 0.6298, 0.4632], ["O", 0.271, 0.2367, 0.8138], ["Ti", 0.8789, 0.3904, 0.5429], ["O", 0.8188, 0.0407, 0.5306], ["O", 0.9141, 0.9867, 0.7999], ["Ti", 0.8743, 0.9035, 0.5235], ["O", 0.132, 0.1322, 0.9694], ["Ti", 0.5362, 0.8914, 0.8169], ["Ti", 0.6057, 0.7089, 0.7628], ["Ti", 0.9106, 0.8839, 0.8504], ["Ti", 0.4306, 0.7573, 0.9078], ["Ti", 0.7471, 0.0935, 0.9085], ["O", 0.2973, 0.5693, 0.8404], ["O", 0.939, 0.437, 0.4913], ["O", 0.6066, 0.5524, 0.7772], ["Ti", 0.3592, 0.4116, 0.5169], ["O", 0.0359, 0.8155, 0.812], ["O", 0.4302, 0.8417, 0.6358], ["O", 0.8112, 0.2461, 0.6582], ["O", 0.7221, 0.3827, 0.5509], ["O", 0.422, 0.3589, 0.6893], ["O", 0.4369, 0.6002, 0.9107], ["O", 0.8721, 0.0432, 0.6942], ["Ti", 0.0322, 0.538, 0.7531], ["O", 0.5268, 0.9961, 0.4917], ["O", 0.7953, 0.0465, 0.6121], ["O", 0.2017, 0.5279, 0.943], ["O", 0.011, 0.8952, 0.6501], ["O", 0.9148, 0.0796, 0.9191], ["O", 0.0278, 0.6371, 0.7107], ["O", 0.2581, 0.7736, 0.4851], ["Ti", 0.7738, 0.5049, 0.757], ["Ti", 0.4129, 0.1547, 0.8203], ["O", 0.0917, 0.6491, 0.877], ["Ti", 0.682, 0.6492, 0.6743], ["O", 0.2756, 0.7768, 0.9049], ["O", 0.1864, 0.0426, 0.6887], ["O", 0.3815, 0.4019, 0.9749], ["Ti", 0.2282, 0.27, 0.8663], ["O", 0.6357, 0.1477, 0.7048], ["O", 0.7353, 0.3998, 0.8004], ["Ti", 0.0615, 0.0549, 0.9174], ["O", 0.0079, 0.2361, 0.7116], ["O", 0.9265, 0.2469, 0.5563], ["O", 0.1216, 0.0907, 0.7656], ["O", 0.9916, 0.2744, 0.7994], ["O", 0.7671, 0.186, 0.7744], ["Ti", 0.0243, 0.0422, 0.6725], ["O", 0.6365, 0.9772, 0.6555], ["O", 0.4656, 0.7982, 0.7787], ["O", 0.996, 0.3092, 0.9502], ["O", 0.487, 0.8078, 0.956], ["O", 0.3303, 0.7387, 0.5622], ["O", 0.082, 0.7371, 0.5508], ["O", 0.0255, 0.8824, 0.7266], ["O", 0.9327, 0.5001, 0.5774], ["O", 0.7438, 0.6487, 0.7295], ["O", 0.7578, 0.2429, 0.9285], ["O", 0.6372, 0.1274, 0.4321], ["Ti", 0.4636, 0.1125, 0.918], ["O", 0.004, 0.9723, 0.5618], ["O", 0.8544, 0.8284, 0.5799], ["Ti", 0.3372, 0.8689, 0.5923], ["O", 0.6517, 0.6497, 0.98], ["O", 0.709, 0.0124, 0.9545], ["O", 0.5064, 0.2282, 0.9508], ["Ti", 0.8932, 0.3407, 0.6909], ["Ti", 0.326, 0.808, 0.7397], ["O", 0.8827, 0.3864, 0.8701], ["Ti", 0.0766, 0.769, 0.6846], ["O", 0.2318, 0.9103, 0.7648], ["Ti", 0.9172, 0.0999, 0.5783], ["O", 0.7382, 0.4171, 0.7084], ["O", 0.5628, 0.3266, 0.7442], ["O", 0.9778, 0.4303, 0.658], ["O", 0.1518, 0.9336, 0.9458], ["Ti", 0.7752, 0.0624, 0.8115], ["O", 0.2731, 0.2946, 0.4932], ["O", 0.9063, 0.5832, 0.7902], ["Ti", 0.727, 0.8891, 0.6079], ["Ti", 0.211, 0.5162, 0.8854], ["O", 0.6723, 0.8009, 0.7974]]}, "structure_after_r2scan": {"lattice_angstrom": [[11.592, 0.0, 0.0], [0.0, 11.592, 0.0], [0.0, 0.0, 32.697]], "sites_fractional": [["Ge", 0.0271, 0.0142, 0.4451], ["Ge", 0.2184, 0.2302, 0.4488], ["Ge", 0.005, 0.4993, 0.4523], ["Ge", 0.2034, 0.7176, 0.4449], ["Ge", 0.5306, 0.02, 0.4449], ["Ge", 0.7294, 0.2466, 0.4626], ["Ge", 0.5392, 0.5202, 0.4405], ["Ge", 0.7228, 0.7403, 0.4494], ["Ge", 0.1164, 0.371, 0.403], ["Sn", 0.3735, 0.1285, 0.4025], ["Ge", 0.123, 0.8736, 0.3983], ["Sn", 0.3712, 0.6237, 0.4006], ["Ge", 0.6445, 0.3675, 0.3999], ["Sn", 0.8665, 0.1374, 0.4051], ["Ge", 0.6256, 0.8738, 0.4004], ["Sn", 0.8716, 0.6246, 0.4043], ["Ge", 0.0002, 0.2514, 0.3557], ["Ge", 0.2494, 0.9953, 0.3552], ["Ge", 0.9997, 0.7517, 0.3555], ["Ge", 0.2426, 0.4904, 0.3563], ["Ge", 0.5055, 0.2581, 0.3563], ["Ge", 0.7502, 0.9977, 0.3568], ["Ge", 0.5008, 0.7558, 0.3554], ["Ge", 0.7487, 0.498, 0.3546], ["Ge", 0.125, 0.125, 0.3117], ["Ge", 0.375, 0.375, 0.3117], ["Ge", 0.125, 0.625, 0.3117], ["Ge", 0.375, 0.875, 0.3117], ["Ge", 0.625, 0.125, 0.3117], ["Ge", 0.875, 0.375, 0.3117], ["Ge", 0.625, 0.625, 0.3117], ["Ge", 0.875, 0.875, 0.3117], ["Ge", 0.0041, 0.9959, 0.2688], ["Ge", 0.2459, 0.2541, 0.2688], ["Ge", 0.0041, 0.4959, 0.2688], ["Ge", 0.2459, 0.7541, 0.2688], ["Ge", 0.5041, 0.9959, 0.2688], ["Ge", 0.7459, 0.2541, 0.2688], ["Ge", 0.5041, 0.4959, 0.2688], ["Ge", 0.7459, 0.7541, 0.2688], ["Ge", 0.125, 0.375, 0.223], ["Sn", 0.375, 0.125, 0.223], ["Ge", 0.125, 0.875, 0.223], ["Sn", 0.375, 0.625, 0.223], ["Ge", 0.625, 0.375, 0.223], ["Sn", 0.875, 0.125, 0.223], ["Ge", 0.625, 0.875, 0.223], ["Sn", 0.875, 0.625, 0.223], ["Ge", 0.0041, 0.2541, 0.1773], ["Ge", 0.2459, 0.9959, 0.1773], ["Ge", 0.0041, 0.7541, 0.1773], ["Ge", 0.2459, 0.4959, 0.1773], ["Ge", 0.5041, 0.2541, 0.1773], ["Ge", 0.7459, 0.9959, 0.1773], ["Ge", 0.5041, 0.7541, 0.1773], ["Ge", 0.7459, 0.4959, 0.1773], ["Ge", 0.125, 0.125, 0.1344], ["Ge", 0.375, 0.375, 0.1344], ["Ge", 0.125, 0.625, 0.1344], ["Ge", 0.375, 0.875, 0.1344], ["Ge", 0.625, 0.125, 0.1344], ["Ge", 0.875, 0.375, 0.1344], ["Ge", 0.625, 0.625, 0.1344], ["Ge", 0.875, 0.875, 0.1344], ["Ge", 0.0038, 0.0005, 0.0914], ["Ge", 0.2494, 0.2513, 0.0921], ["Ge", 0.0033, 0.4969, 0.0898], ["Ge", 0.2439, 0.7581, 0.091], ["Ge", 0.5038, 0.9978, 0.0902], ["Ge", 0.743, 0.2583, 0.0897], ["Ge", 0.4976, 0.5004, 0.0905], ["Ge", 0.7547, 0.7437, 0.092], ["Ge", 0.1329, 0.3735, 0.046], ["Sn", 0.3645, 0.1182, 0.0427], ["Ge", 0.1262, 0.8813, 0.0458], ["Sn", 0.3698, 0.6318, 0.0423], ["Ge", 0.6178, 0.381, 0.0441], ["Sn", 0.8755, 0.13, 0.0436], ["Ge", 0.6337, 0.8711, 0.0501], ["Sn", 0.8587, 0.6009, 0.0405], ["Ge", 0.032, 0.2366, 0.0002], ["Ge", 0.2307, 0.0051, 0.9889], ["Ge", 0.9799, 0.7683, 0.0089], ["Ge", 0.2528, 0.4866, 0.9963], ["Ge", 0.4661, 0.2846, 0.002], ["Ge", 0.774, 0.9643, 0.0045], ["Ge", 0.5357, 0.7389, 0.0034], ["Ge", 0.6909, 0.5054, 0.9871], ["O", 0.3552, 0.0253, 0.9546], ["O", 0.5847, 0.3205, 0.6348], ["Ti", 0.8442, 0.2989, 0.8272], ["O", 0.1232, 0.1452, 0.8894], ["Ti", 0.1139, 0.7782, 0.9191], ["O", 0.7838, 0.1714, 0.8529], ["O", 0.61, 0.0113, 0.8017], ["O", 0.8831, 0.8704, 0.9859], ["O", 0.454, 0.3609, 0.5599], ["O", 0.0037, 0.1044, 0.6324], ["O", 0.5821, 0.069, 0.8965], ["O", 0.5272, 0.4227, 0.8644], ["Ti", 0.38, 0.295, 0.7401], ["O", 0.3043, 0.6324, 0.7595], ["O", 0.9879, 0.919, 0.4841], ["O", 0.1395, 0.4052, 0.7631], ["O", 0.772, 0.9603, 0.8679], ["O", 0.0358, 0.6671, 0.6368], ["Ti", 0.2313, 0.6799, 0.5373], ["O", 0.8653, 0.7247, 0.8625], ["Ti", 0.9894, 0.651, 0.8359], ["O", 0.4086, 0.1295, 0.7616], ["O", 0.6193, 0.8957, 0.5656], ["O", 0.2373, 0.2135, 0.7326], ["O", 0.3122, 0.3715, 0.9001], ["O", 0.5292, 0.233, 0.8145], ["Ti", 0.5634, 0.3853, 0.6842], ["Ti", 0.2541, 0.0453, 0.738], ["O", 0.3896, 0.4047, 0.7823], ["O", 0.5792, 0.7744, 0.7101], ["Ti", 0.0449, 0.9178, 0.7778], ["Ti", 0.0395, 0.824, 0.5961], ["O", 0.6774, 0.7476, 0.6339], ["O", 0.495, 0.7979, 0.8679], ["O", 0.8071, 0.5792, 0.6553], ["O", 0.1241, 0.393, 0.8682], ["O", 0.8969, 0.4076, 0.75], ["Ti", 0.9404, 0.5358, 0.6347], ["O", 0.7723, 0.8104, 0.4932], ["Ti", 0.5187, 0.9058, 0.6876], ["O", 0.0212, 0.8969, 0.8915], ["O", 0.4668, 0.4511, 0.4812], ["O", 0.3904, 0.9858, 0.5749], ["Ti", 0.548, 0.397, 0.8126], ["Ti", 0.4657, 0.4292, 0.9189], ["O", 0.3644, 0.1653, 0.8801], ["O", 0.5884, 0.4503, 0.9498], ["Ti", 0.5241, 0.0104, 0.5486], ["O", 0.2123, 0.7597, 0.6985], ["O", 0.1067, 0.5901, 0.8], ["Ti", 0.0858, 0.2381, 0.7625], ["Ti", 0.5883, 0.3027, 0.5785], ["O", 0.1834, 0.8775, 0.6113], ["Ti", 0.5923, 0.1403, 0.7597], ["O", 0.2691, 0.5275, 0.531], ["O", 0.3791, 0.9306, 0.7219], ["Ti", 0.7399, 0.0679, 0.6725], ["Ti", 0.8566, 0.3487, 0.9276], ["O", 0.398, 0.9848, 0.8259], ["O", 0.1253, 0.118, 0.466], ["O", 0.5803, 0.1524, 0.5634], ["Ti", 0.259, 0.5188, 0.792], ["O", 0.5649, 0.5416, 0.674], ["O", 0.8114, 0.4749, 0.9552], ["O", 0.0552, 0.7181, 0.9642], ["O", 0.1071, 0.6109, 0.4664], ["O", 0.625, 0.6282, 0.4647], ["O", 0.2561, 0.2227, 0.8184], ["Ti", 0.875, 0.3771, 0.5456], ["O", 0.8204, 0.0325, 0.5356], ["O", 0.8987, 0.9704, 0.804], ["Ti", 0.8776, 0.8969, 0.5247], ["O", 0.1178, 0.1205, 0.9763], ["Ti", 0.5155, 0.8751, 0.8207], ["Ti", 0.5981, 0.7014, 0.7654], ["Ti", 0.9, 0.8712, 0.8553], ["Ti", 0.4196, 0.7349, 0.9114], ["Ti", 0.7395, 0.086, 0.9132], ["O", 0.2919, 0.5512, 0.8439], ["O", 0.9407, 0.4322, 0.4956], ["O", 0.5925, 0.5431, 0.7821], ["Ti", 0.3615, 0.4074, 0.5179], ["O", 0.0238, 0.8002, 0.8175], ["O", 0.4249, 0.8508, 0.6486], ["O", 0.7711, 0.2208, 0.6741], ["O", 0.7183, 0.3665, 0.555], ["O", 0.4036, 0.3703, 0.6931], ["O", 0.4147, 0.5769, 0.9169], ["O", 0.8614, 0.0154, 0.6986], ["Ti", 0.0169, 0.5173, 0.7602], ["O", 0.4945, 0.9808, 0.4951], ["O", 0.7961, 0.0306, 0.6164], ["O", 0.1906, 0.5177, 0.9488], ["O", 0.9983, 0.871, 0.6536], ["O", 0.9058, 0.0732, 0.9248], ["O", 0.0171, 0.6151, 0.7173], ["O", 0.2606, 0.7658, 0.4915], ["Ti", 0.7539, 0.4947, 0.7609], ["Ti", 0.3975, 0.14, 0.8232], ["O", 0.0848, 0.6399, 0.8821], ["Ti", 0.677, 0.6482, 0.6763], ["O", 0.2675, 0.763, 0.91], ["O", 0.169, 0.0227, 0.6942], ["O", 0.3762, 0.3994, 0.981], ["Ti", 0.2169, 0.2608, 0.8711], ["O", 0.6055, 0.0531, 0.7133], ["O", 0.7156, 0.3837, 0.8046], ["Ti", 0.0529, 0.0452, 0.9233], ["O", 0.99, 0.2194, 0.7196], ["O", 0.9258, 0.2368, 0.5616], ["O", 0.1118, 0.0709, 0.7716], ["O", 0.9829, 0.2552, 0.8053], ["O", 0.7453, 0.1614, 0.7742], ["Ti", 0.0125, 0.0178, 0.676], ["O", 0.6304, 0.9559, 0.6497], ["O", 0.4541, 0.783, 0.7795], ["O", 0.9875, 0.3034, 0.9546], ["O", 0.4769, 0.7963, 0.9576], ["O", 0.3395, 0.733, 0.572], ["O", 0.0888, 0.7227, 0.5569], ["O", 0.0105, 0.859, 0.7308], ["O", 0.9231, 0.4809, 0.5832], ["O", 0.7318, 0.6396, 0.7342], ["O", 0.7494, 0.2378, 0.9319], ["O", 0.6343, 0.1275, 0.4528], ["Ti", 0.4519, 0.1093, 0.9221], ["O", 0.0086, 0.9625, 0.5661], ["O", 0.8577, 0.8182, 0.579], ["Ti", 0.3347, 0.8625, 0.603], ["O", 0.6504, 0.6538, 0.984], ["O", 0.7018, 0.0099, 0.9601], ["O", 0.4927, 0.241, 0.9495], ["Ti", 0.8718, 0.32, 0.6999], ["Ti", 0.3073, 0.7899, 0.7438], ["O", 0.8761, 0.3785, 0.8722], ["Ti", 0.0627, 0.7447, 0.6886], ["O", 0.2128, 0.8851, 0.7708], ["Ti", 0.9167, 0.0871, 0.5823], ["O", 0.7187, 0.4118, 0.7138], ["O", 0.5499, 0.2827, 0.7353], ["O", 0.9565, 0.4023, 0.6652], ["O", 0.1481, 0.9264, 0.9492], ["Ti", 0.7617, 0.0504, 0.816], ["O", 0.2733, 0.2951, 0.4936], ["O", 0.8933, 0.567, 0.7969], ["Ti", 0.7219, 0.8748, 0.6054], ["Ti", 0.2102, 0.5037, 0.8916], ["O", 0.6576, 0.7886, 0.8025]]}, "definitions": "The barrier for holes is the channel's valence edge less the insulator's, and that for electrons is the insulator's conduction edge less the channel's. By our own rule, the glass's valence edge passes over one filled level for every 20 anions, which in oxides usually puts it 0.2 to 0.7 eV under the highest, and with nitrogen can put it further. Its conduction edge passes over up to as many empty levels that are spread over fewer than ten atoms.", "notes_on_the_results": {"caveats": ["The channel has next to no gap in this calculation, and any that the real one has would lower the barrier for electrons."]}, "run_times": ["r²SCAN and HSE06 on the channel's crystal in our DFT code (8 atoms): 55 s on 16 vCPUs (Intel Xeon).", "melt, quench and vibrations of the glass with PET-MAD, 6 runs (105 atoms): 1,273 to 3,228 s each on 4 vCPUs (AMD EPYC, Intel Xeon).", "r²SCAN relaxation of the glass in our DFT code, 6 runs (105 atoms): 143 to 1,404 s each on 16 vCPUs (AMD EPYC, Intel Xeon).", "levels of the glass in our DFT code, once with HSE06 and twice with dielectric-dependent PBE0, 6 runs (105 atoms): 282 to 732 s each on 16 vCPUs (AMD EPYC).", "melt and quench of the insulator on the channel with PET-MAD, 10 runs (236 atoms): 845 to 1,771 s each on 16 vCPUs (AMD EPYC, Intel Xeon).", "r²SCAN relaxation of the stack in our DFT code, 10 runs (236 atoms): 274 to 532 s each on 16 vCPUs (AMD EPYC, Intel Xeon)."]}